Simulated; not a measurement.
{"formula": "TiPd3", "space_group": "P6_3/mmc", "property": "orbital make-up of the electronic states", "method": {"name": "r²SCAN, with Löwdin's projections of the states", "program": "our DFT code", "known_error": "In our tests on 61 crystals, our DFT code and VASP agreed within 0.05 eV on a centre and 1 point on a share nine times in ten, but another choice of orbitals often changes a share by 10 to 60% of itself, and typically moves a centre by 0.1 eV, or by 0.3 for an early metal's d and 0.7 for a metal's p."}, "notes": ["Our DFT code projects the states on free atoms' orbitals, made orthogonal by Löwdin's method, and our own script averages over energy, so counts and shares are approximate.", "A shell's centre is the mean energy of the middle 80% of its filled states, over all its element's atoms, and its marks are the means around their 10% and 90% points. Its count includes its share of the bonds, so a formally empty shell has one too.", "Energies are from the Fermi level, and states are counted down to −12 eV, or −17 for Ti 3d. A shell may have gaps between its marks, so its centre is a mean and needn't be a level. Weight in a distant band can pull a mark far out, and the centre too.", "Densities of states are of both spins, and are converged to about 5%, except beside narrow peaks and in dips. Those at the Fermi level are averaged over about 0.1 eV, so beside a steep edge they take in its tail.", "The rest of the states lies in shells that aren't named, such as most elements' outer s, or in no orbital, as between the atoms. Most metals' empty p shells aren't projected on, so their neighbours' counts and shares take in part of that weight."], "structure": {"cell": {"a": 5.506, "c": 8.993}, "sites": [["Ti", "2a", 0, 0, 0], ["Ti", "2c", "1/3", "2/3", 0.25], ["Pd", "6g", 0.5, 0, 0], ["Pd", "6h", 0.8336, 0.6672, 0.25]], "relaxed_in": "r²SCAN", "starting_structure": "a calculated one from the Materials Project"}, "values": {"filled_shells": {"Ti 3d": {"electrons_per_atom": 2.6, "centre_eV": -2.88, "lower_mark_eV": -5.4, "upper_mark_eV": -0.9}, "Pd 4d": {"electrons_per_atom": 9.3, "centre_eV": -3.6, "lower_mark_eV": -5.4, "upper_mark_eV": -1.6}}, "states_at_the_fermi_level_per_eV_per_atom": 0.31, "mean_states_per_eV_per_atom_in_ranges_from_the_fermi_level": {"−1.5 to 0 eV": 0.65, "−0.3 to 0 eV": 0.14, "0 to 0.3 eV": 0.47, "0 to 1.5 eV": 1.32}, "shares_at_the_fermi_level_percent": {"Ti 3d": 46, "Pd 4d": 29, "the rest": 25}, "states_at_the_fermi_level_per_eV_per_atom_of_its_element": {"Ti 3d": 0.56, "Pd 4d": 0.12}}, "ground_state": {"method": "r²SCAN", "program": "our DFT code", "energy_above_hull_meV_per_atom": 0, "magnetic_order": "none"}, "notes_on_the_results": {"notes": ["Within 1.5 eV of the Fermi level the density of states, per eV and atom and averaged over about 0.1 eV, is highest (2.27) at +0.80 eV. It stays above half of that from +0.38 to +1.18 eV. Within 1.5 eV of the Fermi level it is lowest (0.089) at −0.25 eV."]}, "run_times": {"this_property": ["Our DFT code, r²SCAN single point with density of states (16 atoms, 256 k-points, 1,568-point k-mesh for the density of states): 26 s on 16 vCPUs (AMD EPYC)."]}}